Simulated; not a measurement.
{"series": "Guests put into the same voids of amorphous W₅₀Si₂₀N₃₀, in which only the guest changes", "guest": "In", "host": "amorphous W₅₀Si₂₀N₃₀", "what": "One extra In atom, put in turn into each cell's roomiest void and the roomiest that lies 4.5 Å or more from that, and the lowest way that was found out of the place in which it comes to rest. That can be the site of a host atom, which it has pushed away. These are single hops, often uphill or with neighbours moving too, and not a path across the film.", "method": "Plane-wave PAW DFT in our DFT code, in neutral cells at the host's own lattice, with a Gaussian smearing of 0.1 eV and no vibrational terms. r²SCAN relaxed the atoms to about 0.025 eV/Å, and ran climbing-image elastic bands to 0.06, at the one k-point (¼, ¼, ¼) and without the program's default test that a top has only one unstable direction. Its energies are single points with a search for lower electronic states, on a shifted 2×2×2 mesh, with a smooth cutoff centred on 510 eV, and are extrapolated to no smearing. PBEsol and RPBE have the same structures, scaled to the host's volume in that functional, with no relaxation or search of their own, so a very low barrier can come out negative. They start from r²SCAN's state, or for a foreign guest from V to Ni afresh, with a moment on it.", "search": "The learned potential PET-MAD-S 1.6 let the guest fall, up to six times, to any lower state that it found within 2 Å or behind a barrier under 0.3 eV. It then pulled it in up to 16 directions until it rested in a well 2 Å or more away, and relaxed up to six of those paths. r²SCAN ran up to four of the lowest. From r²SCAN's start, another learned potential then made bands to up to 32 points around the guest, and r²SCAN ran up to three of the lowest. Where r²SCAN met a lower start, both searches proposed again from there, for up to six rounds in all. r²SCAN's lowest band from the last start that moves the guest 1.8 Å or more is given, with any that ends in a well preferred. In 2 of the voids a like guest's result pointed to a much lower path or site, so its path, or its whole structure with this guest in its place, was tried too, with more rounds from any lower start. ", "definitions": "The solution energy is the cell's with the guest, less the host's and that of an atom of the guest's element. Where the host relaxed to a lower state once the guest was taken out, that state is the reference (host_settled_by_eV). The barrier is the path's top over its start, and the top over the element is the sum of those two. Any settling of the glass along the path counts in its top and end. Where the guest's resting place includes the chief moves of a still lower state, which the same cell reached once a guest was taken out in another run, that one is the reference (host_settled_in_another_run_by_eV). An element's reference is its crystal, relaxed in each functional: body-centred tetragonal In. A rate is (kT/h) exp(−barrier/kT), with that prefactor assumed, for a guest that is already at the start. It ignores the hop back, and so is no rate of diffusion. Neighbours lie within 0.45 Å of the sum of the two covalent radii. Charges and volumes are Bader's, and are null where the program warned of unstable basins at or beside the guest, and for Be, whose charges proved erratic. Moments are Hirshfeld's, and in a host that is otherwise no magnet a small one on the cell alone may be an artefact. atoms_near lists those within 3.6 Å of the guest, by their x, y and z from it in Å. band is at the one k-point, and gives each image's distance of the guest from its start in Å, and its energy in eV. Of the other bands, an unfinished one was usually stopped as too high, so its top is no saddle, and one to no well ends under 0.05 eV below its top. band's_warnings are the program's own codes. estimated_change_at_a_relaxed_volume_eV comes from the pressures and the bulk modulus, and isn't included in any value.", "lab_check": "This missed its check. It rests on three loose measurements of Cu's activation energy, with a mark of 25% on average. The last probably includes the energy of solution, and our mean top over the element is 58% under it. We found no value that we could use for amorphous Ta–N, Ta–Si–N, Ti–Si–N, W–N or a carbide. In 32 scored cases in metallic glasses the same barrier was on average 53% off, and too low in all. So these single hops' barriers and rates shouldn't be taken for those of long-range diffusion. No solution energy was checked.", "known_errors": "Sites differ, so in nitrides and carbides a case's mean solution energy has a standard error of about 0.24 eV (34% of its typical size), and its mean barrier one of 0.23 eV (18%). In other hosts those are 0.16 eV (26%) and 0.18 eV (16%). A missed path leaves a barrier too high, and a missed site leaves a solution energy too high and usually its barrier too low. A settling of the glass that no run exposed counts as binding, and leaves a solution energy too low. The later rounds of the search lowered the first round's top by over 0.1 eV in 161 of 791 voids. In 5% of hops the motion across the top is chiefly the host's, so the barrier of the guest's own step may differ. In 15 cases, a search twice as hard from another seed moved 90 solution energies by a mean of 0.24 eV (31% of their mean size): 22 down and 14 up by over 0.1 eV, and at worst by 2.0. It moved 88 barriers by a mean of 0.29 eV (22% of their mean size): 22 down and 24 up by over 0.1 eV, and at worst by 2.5. It moved those 15 cases' mean barriers by a mean of 0.16 eV (12% of their mean size). Going from the one k-point to the mesh moved 1309 barriers of voids and vacancies by a mean of 0.05 eV (5% of their mean size), and a 3×3×3 mesh then moved 16 voids' barriers by a mean of 0.02 eV (1% of their mean size). VASP's r²SCAN, on the same structures, differed from 23 barriers by a mean of 0.005 eV (0.5% of their mean size). The test of a top's order left 13 voids' barriers unchanged, 12 of them in metallic glasses. Three more, in trial cells of nitrides, gave no comparison, as the repeat found a lower start. No larger cell was tried.", "note": "These cells have only 0.4 to 0.9 N beside each Si, against 2.2 to 3.2 in our W–Si–N glasses with more N. So fast a quench may leave too few Si–N bonds, and the effect on these values is untested.", "the_host": {"cells": "3 periodic cells with no surface, chosen from four or five for a low energy and no strong Bragg peak, though so small a cell can be partly ordered or demixed. Learned potentials quenched them from the melt (NEP89, under 1 GPa, at about 8 and 30 K/ps; PET-MAD-S 1.6 at about 200 K/ps), with springs to keep hot anions from pairing. The learned PET-MAD-S 1.6 annealed each briefly and kept whichever of 340 or more local disturbances, swaps of unlike atoms among them, lowered it, and r²SCAN relaxed it to about zero stress. Such a glass can still settle further, and a deposited film can be more porous, less pure or crystalline.", "atoms_in_a_cell": {"N": 33, "Si": 22, "W": 55}, "in_r²SCAN_without_spin": {"density_g_cm3": 13.04, "one_cell's_rough_bulk_modulus_GPa": 250, "states_at_the_Fermi_level_per_eV_and_atom": 0.35, "mean_Bader_charges_e": {"N": -1.6, "Si": 0.22, "W": 0.87}}}, "over_the_voids": {"solution_energy_eV": {"count": 6, "mean": {"PBEsol": 0.93, "RPBE": 1.26}, "r²SCAN's_range": [0.5, 2.2], "r²SCAN's_standard_error": 0.24, "methods'_agreement_beyond_0.05_eV": {"on_each_member's_sign": {"agree": 6, "disagree": 0}, "on_each_pair's_order": {"agree": 11, "disagree": 2, "too_close_to_tell": 2}}}, "barrier_eV": {"count": 6, "mean": {"r²SCAN": 2.07, "PBEsol": 2.09, "RPBE": 1.88}, "r²SCAN's_range": [1.17, 2.63], "r²SCAN's_standard_error": 0.21, "methods'_agreement_beyond_0.05_eV": {"on_each_member's_sign": {"agree": 6, "disagree": 0}, "on_each_pair's_order": {"agree": 10, "disagree": 5}}}, "top_over_the_element_eV": {"count": 6, "mean": {"r²SCAN": 3.1, "PBEsol": 3.01, "RPBE": 3.14}, "r²SCAN's_range": [2.08, 4.0], "r²SCAN's_standard_error": 0.27, "methods'_agreement_beyond_0.05_eV": {"on_each_member's_sign": {"agree": 6, "disagree": 0}, "on_each_pair's_order": {"agree": 12, "disagree": 2, "too_close_to_tell": 1}}}}, "voids": [{"cell": 1, "solution_energy_eV": {"r²SCAN": 2.2, "PBEsol": 1.58, "RPBE": 2.21}, "barrier_eV": {"r²SCAN": 1.79, "PBEsol": 2.01, "RPBE": 1.59}, "top_over_the_element_eV": {"r²SCAN": 4.0, "PBEsol": 3.59, "RPBE": 3.81}, "end_over_start_eV": {"r²SCAN": 1.37, "PBEsol": 1.62, "RPBE": 1.22}, "log10_of_the_hop's_rate_per_s": {"100 °C": {"r²SCAN": -11.4, "PBEsol": -14.3, "RPBE": -8.6, "spread": 5.7}, "400 °C": {"r²SCAN": -0.3, "PBEsol": -1.9, "RPBE": 1.2, "spread": 3.1}}, "in_r²SCAN": {"start's_distance_from_the_void_Å": 0.8, "at_the_start": {"neighbours": {"Si": {"count": 3, "shortest_Å": 2.6, "mean_Å": 2.7}, "W": {"count": 7, "shortest_Å": 2.77, "mean_Å": 3.01}}, "charge_e": 0.34, "volume_Å³": 16.4, "moment_μB": 0.0, "atoms_near": "Si 0.64 2.13 1.36; Si -2.12 1.41 -0.58; N 1.42 -0.81 2.21; N 0.63 -2.52 -0.91; W -1.37 0.01 -2.40; W -1.23 -2.50 0.16; W 1.83 -2.06 0.66; Si 1.34 1.09 -2.32; W -0.39 0.12 2.92; W 2.68 1.36 -0.17; N 3.16 -0.58 0.10; W 0.61 -1.69 -2.76; W -1.99 2.04 1.91; W -3.37 -0.60 0.74"}, "host_atoms_displaced_over_1_Å_at_the_start": {"Si": 1}, "rise_in_the_cell's_pressure_on_insertion_GPa": 2.46, "estimated_change_at_a_relaxed_volume_eV": {"solution_energy": -0.1, "barrier": -0.25}, "at_the_top": {"neighbours": {"Si": {"count": 3, "shortest_Å": 2.61, "mean_Å": 2.69}, "W": {"count": 8, "shortest_Å": 2.7, "mean_Å": 3.11}}, "charge_e": 0.36, "volume_Å³": 17.6, "moment_μB": 0.0, "atoms_near": "Si -2.47 -0.79 -0.30; W 2.59 -0.71 -0.24; Si 0.98 -1.27 -2.18; Si 0.07 -0.21 2.75; W -2.26 1.75 -0.01; N -0.65 2.90 -0.04; W 1.99 1.29 1.79; W 0.46 2.46 -1.67; W -1.12 0.54 -2.92; W -2.46 -0.14 2.13; Si 2.29 1.10 -2.09; W -1.65 -1.97 -2.24; W -0.34 2.80 2.03; N 0.03 -3.03 1.90; W 1.95 -1.84 2.38"}, "moving_most_across_the_top": "W, 3.0 Å from the guest", "at_the_end": {"neighbours": {"Si": {"count": 4, "shortest_Å": 2.71, "mean_Å": 2.82}, "W": {"count": 7, "shortest_Å": 2.71, "mean_Å": 2.97}}, "charge_e": 0.43, "volume_Å³": 16.6, "moment_μB": 0.0}, "jump_Å": 2.44, "neighbours_left_behind": 5, "other_atoms_that_moved_over_1_Å": ["W 1.7", "Si 1.2", "N 1.2", "Si 1.2"], "band": [[0.0, 0.0], [0.2, 0.11], [0.3, 0.34], [0.5, 0.5], [0.8, 0.63], [1.1, 0.86], [1.4, 1.39], [1.8, 1.73], [2.1, 1.82], [2.4, 1.56], [2.4, 1.47]], "other_bands'_tops_eV": ["2.88 (unfinished)", "3.04 (unfinished)", "3.60 (unfinished)", "4.03 (unfinished)"], "proposed_paths_that_gave_no_band": 1, "moved_with_spin": false, "rise_in_the_cell's_pressure_from_start_to_top_GPa": 2.06}}, {"cell": 1, "doubts": ["Some of these results are doubtful; see the notes after them."], "solution_energy_eV": {"r²SCAN": 0.96, "PBEsol": 1.37, "RPBE": 1.17}, "barrier_eV": {"r²SCAN": 2.35, "PBEsol": 2.33, "RPBE": 2.24}, "top_over_the_element_eV": {"r²SCAN": 3.31, "PBEsol": 3.7, "RPBE": 3.41}, "end_over_start_eV": {"r²SCAN": 0.78, "PBEsol": 0.79, "RPBE": 0.71}, "log10_of_the_hop's_rate_per_s": {"100 °C": {"r²SCAN": -18.9, "PBEsol": -18.6, "RPBE": -17.3, "spread": 1.6}, "400 °C": {"r²SCAN": -4.5, "PBEsol": -4.3, "RPBE": -3.6, "spread": 0.9}}, "host_settled_in_another_run_by_eV": {"r²SCAN": 1.07}, "in_r²SCAN": {"start's_distance_from_the_void_Å": 0.2, "at_the_start": {"neighbours": {"N": {"count": 1, "shortest_Å": 2.31, "mean_Å": 2.31}, "Si": {"count": 1, "shortest_Å": 2.81, "mean_Å": 2.81}, "W": {"count": 6, "shortest_Å": 2.76, "mean_Å": 3.05}}, "charge_e": 0.45, "volume_Å³": 19.0, "moment_μB": 0.0, "atoms_near": "N 2.10 0.91 0.31; W -1.46 0.33 -2.32; W -1.28 -1.97 1.47; Si 0.13 0.84 2.68; W 1.09 2.54 1.09; N -0.90 2.17 -1.82; W 2.80 -0.68 -0.76; N -2.59 -0.47 1.51; N 1.74 -2.48 -0.85; Si 1.47 0.05 -2.86; Si -0.74 3.18 -0.38; W -0.20 -3.34 -0.68; N -3.12 -0.25 -1.38; W 1.69 -2.76 1.15"}, "host_atoms_displaced_over_1_Å_at_the_start": {"N": 4, "Si": 5, "W": 1}, "rise_in_the_cell's_pressure_on_insertion_GPa": 5.46, "estimated_change_at_a_relaxed_volume_eV": {"solution_energy": -0.51, "barrier": -0.14}, "at_the_top": {"neighbours": {"N": {"count": 1, "shortest_Å": 2.53, "mean_Å": 2.53}, "Si": {"count": 3, "shortest_Å": 2.48, "mean_Å": 2.55}, "W": {"count": 5, "shortest_Å": 2.7, "mean_Å": 2.96}}, "charge_e": 0.34, "volume_Å³": 17.2, "moment_μB": 0.0, "atoms_near": "Si 1.70 -1.80 -0.14; N -1.44 -1.87 0.92; Si 0.68 2.16 -1.22; N 0.40 0.83 -2.43; Si -1.71 0.41 1.92; W -2.63 -0.51 -0.30; W 2.42 1.30 0.29; W 0.01 2.55 1.37; W -0.30 -0.99 -2.84; N -0.47 -0.25 3.06; N -2.00 -1.64 -2.05; W -0.08 -3.31 0.81; N 3.36 -0.20 -0.62; N -3.11 1.59 -0.17"}, "moving_most_across_the_top": "Si, 2.5 Å from the guest", "at_the_end": {"neighbours": {"N": {"count": 1, "shortest_Å": 2.26, "mean_Å": 2.26}, "Si": {"count": 2, "shortest_Å": 2.81, "mean_Å": 2.82}, "W": {"count": 7, "shortest_Å": 2.66, "mean_Å": 3.05}}, "charge_e": 0.5, "volume_Å³": 17.2, "moment_μB": 0.0}, "jump_Å": 2.28, "neighbours_left_behind": 5, "other_atoms_that_moved_over_1_Å": ["Si 3.3"], "band": [[0.0, 0.0], [0.7, 0.34], [1.1, 1.32], [1.4, 2.1], [1.6, 1.94], [1.7, 2.06], [1.9, 2.39], [1.8, 1.71], [1.8, 1.5], [2.1, 0.92], [2.3, 0.81]], "other_bands'_tops_eV": ["2.95", "3.09", "3.18"], "moved_with_spin": false, "rise_in_the_cell's_pressure_from_start_to_top_GPa": 0.69}, "notes_on_the_results": {"doubts": ["The motion across the top is chiefly that of other atoms, so the barrier of the hopping atom's own step may differ."]}}, {"cell": 2, "solution_energy_eV": {"r²SCAN": 0.91, "PBEsol": 0.69, "RPBE": 1.09}, "barrier_eV": {"r²SCAN": 1.17, "PBEsol": 1.37, "RPBE": 1.15}, "top_over_the_element_eV": {"r²SCAN": 2.08, "PBEsol": 2.05, "RPBE": 2.24}, "end_over_start_eV": {"r²SCAN": 0.73, "PBEsol": 0.93, "RPBE": 0.81}, "log10_of_the_hop's_rate_per_s": {"100 °C": {"r²SCAN": -2.9, "PBEsol": -5.5, "RPBE": -2.6, "spread": 2.9}, "400 °C": {"r²SCAN": 4.4, "PBEsol": 2.9, "RPBE": 4.6, "spread": 1.7}}, "in_r²SCAN": {"start's_distance_from_the_void_Å": 1.3, "at_the_start": {"neighbours": {"Si": {"count": 3, "shortest_Å": 2.65, "mean_Å": 2.7}, "W": {"count": 7, "shortest_Å": 2.76, "mean_Å": 3.08}}, "charge_e": 0.41, "volume_Å³": 17.1, "moment_μB": 0.0, "atoms_near": "Si 0.32 2.21 -1.42; N 2.50 0.99 0.14; Si -1.91 1.31 1.40; Si 0.40 -0.36 2.69; W -0.99 -2.52 0.54; W 2.05 0.39 -1.82; N -0.73 -2.43 -1.57; W 1.34 -2.13 -1.68; W -2.22 1.79 -1.00; N 1.05 -2.85 0.25; W 1.86 1.59 1.92; N 0.84 -0.62 -3.12; W -2.51 -1.60 -1.63; W -0.44 3.34 0.76; W -3.43 -0.52 0.65"}, "host_atoms_displaced_over_1_Å_at_the_start": {"Si": 1}, "rise_in_the_cell's_pressure_on_insertion_GPa": 2.17, "estimated_change_at_a_relaxed_volume_eV": {"solution_energy": -0.09, "barrier": -0.12}, "at_the_top": {"neighbours": {"Si": {"count": 2, "shortest_Å": 2.57, "mean_Å": 2.61}, "W": {"count": 7, "shortest_Å": 2.66, "mean_Å": 3.17}}, "charge_e": 0.36, "volume_Å³": 19.1, "moment_μB": 0.0}, "moving_most_across_the_top": "the guest", "at_the_end": {"neighbours": {"Si": {"count": 2, "shortest_Å": 2.6, "mean_Å": 2.62}, "W": {"count": 6, "shortest_Å": 2.78, "mean_Å": 2.88}}, "charge_e": 0.25, "volume_Å³": 18.2, "moment_μB": 0.0}, "jump_Å": 2.38, "neighbours_left_behind": 6, "other_atoms_that_moved_over_1_Å": ["Si 2.1", "Si 1.7"], "band": [[0.0, 0.0], [0.1, 0.11], [0.1, 0.55], [0.2, 0.86], [0.3, 0.83], [0.7, 0.88], [1.3], [1.8, 0.89], [2.4, 0.7], [2.4, 0.67]], "other_bands'_tops_eV": ["1.83", "2.21", "2.10 (unfinished)", "3.14 (unfinished)", "3.52 (unfinished)"], "moved_with_spin": false, "rise_in_the_cell's_pressure_from_start_to_top_GPa": 1.21}}, {"cell": 2, "took_the_site_of_a_host_atom": "Si", "doubts": ["Some of these results are doubtful; see the notes after them."], "solution_energy_eV": {"r²SCAN": 0.91, "PBEsol": 0.79, "RPBE": 1.33}, "barrier_eV": {"r²SCAN": 2.24, "PBEsol": 2.48, "RPBE": 1.96}, "top_over_the_element_eV": {"r²SCAN": 3.15, "PBEsol": 3.26, "RPBE": 3.29}, "end_over_start_eV": {"r²SCAN": 1.85, "PBEsol": 1.99, "RPBE": 1.67}, "log10_of_the_hop's_rate_per_s": {"100 °C": {"r²SCAN": -17.4, "PBEsol": -20.6, "RPBE": -13.6, "spread": 7.0}, "400 °C": {"r²SCAN": -3.6, "PBEsol": -5.4, "RPBE": -1.6, "spread": 3.8}}, "host_settled_by_eV": {"r²SCAN": 0.92}, "in_r²SCAN": {"start's_distance_from_the_void_Å": 1.3, "at_the_start": {"neighbours": {"N": {"count": 3, "shortest_Å": 2.29, "mean_Å": 2.35}, "Si": {"count": 1, "shortest_Å": 2.73, "mean_Å": 2.73}, "W": {"count": 8, "shortest_Å": 2.65, "mean_Å": 3.09}}, "charge_e": 0.95, "volume_Å³": 14.7, "moment_μB": 0.0}, "host_atoms_displaced_over_1_Å_at_the_start": {"N": 1, "Si": 5, "W": 3}, "rise_in_the_cell's_pressure_on_insertion_GPa": 1.59, "estimated_change_at_a_relaxed_volume_eV": {"solution_energy": -0.04, "barrier": -0.24}, "at_the_top": {"neighbours": {"N": {"count": 2, "shortest_Å": 2.08, "mean_Å": 2.09}, "Si": {"count": 1, "shortest_Å": 2.76, "mean_Å": 2.76}, "W": {"count": 8, "shortest_Å": 2.63, "mean_Å": 3.13}}, "charge_e": 0.93, "volume_Å³": 15.1, "moment_μB": 0.0, "atoms_near": "N 1.43 0.59 1.39; N -1.56 -1.41 0.15; W 1.87 1.08 -1.51; N -2.35 0.93 0.98; Si -0.47 0.79 -2.61; W 0.22 -1.66 -2.20; W -1.80 -0.65 2.08; N -2.09 0.87 -1.80; N -0.01 -1.48 2.60; W -1.37 2.61 1.23; W -3.32 -0.40 -0.37; W 3.16 -0.31 1.19; W 0.90 0.23 3.31; W 2.86 -1.32 -1.42; N 2.24 2.72 -0.25"}, "moving_most_across_the_top": "the guest", "at_the_end": {"neighbours": {"N": {"count": 3, "shortest_Å": 2.12, "mean_Å": 2.28}, "Si": {"count": 1, "shortest_Å": 2.71, "mean_Å": 2.71}, "W": {"count": 7, "shortest_Å": 2.61, "mean_Å": 2.98}}, "charge_e": 0.84, "volume_Å³": 14.2, "moment_μB": 0.0}, "jump_Å": 3.06, "neighbours_left_behind": 8, "other_atoms_that_moved_over_1_Å": [], "band": [[0.0, 0.0], [0.1, 0.01], [0.2, 0.18], [0.5, 0.47], [0.9, 0.76], [1.4, 1.4], [2.0, 2.06], [2.4, 2.32], [2.8, 2.04], [3.1, 1.91]], "other_bands'_tops_eV": ["2.34", "2.60 (unfinished)", "2.71 (unfinished)", "2.72 (unfinished)", "3.85 (unfinished)"], "moved_with_spin": false, "rise_in_the_cell's_pressure_from_start_to_top_GPa": 2.38}, "notes_on_the_results": {"doubts": ["The host settled by 0.9 eV around this guest, so its cell is no longer quite the one that other guests met."]}}, {"cell": 3, "took_the_site_of_a_host_atom": "Si", "solution_energy_eV": {"r²SCAN": 0.5, "PBEsol": 0.34, "RPBE": 0.78}, "barrier_eV": {"r²SCAN": 2.22, "PBEsol": 2.27, "RPBE": 2.02}, "top_over_the_element_eV": {"r²SCAN": 2.72, "PBEsol": 2.61, "RPBE": 2.81}, "end_over_start_eV": {"r²SCAN": 2.04, "PBEsol": 2.14, "RPBE": 1.95}, "log10_of_the_hop's_rate_per_s": {"100 °C": {"r²SCAN": -17.1, "PBEsol": -17.7, "RPBE": -14.4, "spread": 3.3}, "400 °C": {"r²SCAN": -3.5, "PBEsol": -3.8, "RPBE": -2.0, "spread": 1.8}}, "in_r²SCAN": {"start's_distance_from_the_void_Å": 1.8, "at_the_start": {"neighbours": {"W": {"count": 9, "shortest_Å": 2.8, "mean_Å": 3.01}}, "charge_e": 0.37, "volume_Å³": 17.7, "moment_μB": 0.0, "atoms_near": "N 2.20 -0.26 1.45; W -0.93 -0.53 -2.59; W -1.52 -2.48 -0.02; W 1.98 -0.13 -2.14; W -2.15 1.75 -0.90; W -1.42 1.69 1.92; W 0.95 0.12 2.81; Si -2.89 -0.36 0.67; W -1.29 -1.17 2.52; N 0.59 2.07 2.21; W 0.80 -2.74 -1.31; Si 0.62 -2.83 1.31; N 2.37 1.79 -1.56; W 0.58 2.28 -2.51; N -1.30 1.52 -2.84; N 0.82 -1.63 -2.97"}, "host_atoms_displaced_over_1_Å_at_the_start": {"N": 3, "Si": 3, "W": 2}, "rise_in_the_cell's_pressure_on_insertion_GPa": 2.41, "estimated_change_at_a_relaxed_volume_eV": {"solution_energy": -0.12, "barrier": -0.14}, "at_the_top": {"neighbours": {"N": {"count": 2, "shortest_Å": 2.29, "mean_Å": 2.29}, "Si": {"count": 1, "shortest_Å": 2.95, "mean_Å": 2.95}, "W": {"count": 7, "shortest_Å": 2.74, "mean_Å": 3.08}}, "charge_e": 0.73, "volume_Å³": 17.2, "moment_μB": 0.0, "atoms_near": "N -0.46 0.86 2.08; N 1.20 -1.38 1.38; W 0.81 -1.46 -2.18; W -0.07 1.12 -2.59; Si -0.32 2.58 1.39; W -0.14 -1.11 2.79; W -2.45 0.47 1.81; Si -1.46 2.61 -0.83; W 1.06 2.92 -0.73; N 1.84 0.24 -2.63; W -1.90 -1.56 -2.14; N -2.10 0.37 -2.63; N 2.17 1.59 2.11; W -3.24 0.70 -0.86; Si 2.80 -0.83 1.92"}, "moving_most_across_the_top": "the guest", "at_the_end": {"neighbours": {"N": {"count": 2, "shortest_Å": 2.24, "mean_Å": 2.29}, "Si": {"count": 1, "shortest_Å": 2.84, "mean_Å": 2.84}, "W": {"count": 6, "shortest_Å": 2.79, "mean_Å": 3.02}}, "charge_e": 0.76, "volume_Å³": 16.5, "moment_μB": 0.0}, "jump_Å": 2.28, "neighbours_left_behind": 6, "other_atoms_that_moved_over_1_Å": ["N 1.2"], "band": [[0.0, 0.0], [0.1, 0.56], [0.1, 0.99], [0.1, 1.25], [0.6, 1.86], [1.5, 2.3], [2.3, 2.1]], "other_bands'_tops_eV": ["3.25 (unfinished)", "3.60 (unfinished)", "5.82 (unfinished)", "4.19 (unfinished)"], "moved_with_spin": false, "rise_in_the_cell's_pressure_from_start_to_top_GPa": 1.19}}, {"cell": 3, "took_the_site_of_a_host_atom": "W", "doubts": ["Some of these results are doubtful; see the notes after them."], "solution_energy_eV": {"r²SCAN": 0.73, "PBEsol": 0.82, "RPBE": 0.95}, "barrier_eV": {"r²SCAN": 2.63, "PBEsol": 2.07, "RPBE": 2.35}, "top_over_the_element_eV": {"r²SCAN": 3.36, "PBEsol": 2.88, "RPBE": 3.3}, "end_over_start_eV": {"r²SCAN": -0.03, "PBEsol": -0.15, "RPBE": 0.14}, "log10_of_the_hop's_rate_per_s": {"100 °C": {"r²SCAN": -22.6, "PBEsol": -15.0, "RPBE": -18.8, "spread": 7.6}, "400 °C": {"r²SCAN": -6.5, "PBEsol": -2.3, "RPBE": -4.4, "spread": 4.2}}, "in_r²SCAN": {"start's_distance_from_the_void_Å": 2.7, "at_the_start": {"neighbours": {"N": {"count": 1, "shortest_Å": 2.56, "mean_Å": 2.56}, "Si": {"count": 1, "shortest_Å": 2.92, "mean_Å": 2.92}, "W": {"count": 8, "shortest_Å": 2.67, "mean_Å": 2.85}}, "charge_e": 0.17, "volume_Å³": 17.5, "moment_μB": 0.0, "atoms_near": "N -0.55 -0.05 -2.50; W -0.97 -2.37 0.76; W 1.00 2.51 -0.06; W 2.25 -0.25 1.51; W -1.75 2.19 0.27; Si -2.90 0.09 -0.33; W -0.45 1.89 -2.21; W -0.43 -2.08 -2.07; W 2.11 -2.01 -0.57; W 0.34 1.71 2.46; N -2.00 -1.28 2.10; N 1.49 -1.50 -2.36; W -2.50 0.63 2.49"}, "host_atoms_displaced_over_1_Å_at_the_start": {"N": 2, "W": 3}, "rise_in_the_cell's_pressure_on_insertion_GPa": 4.32, "estimated_change_at_a_relaxed_volume_eV": {"solution_energy": -0.36, "barrier": -0.02}, "at_the_top": {"neighbours": {"W": {"count": 10, "shortest_Å": 2.63, "mean_Å": 2.93}}, "charge_e": 0.32, "volume_Å³": 16.3, "moment_μB": 0.0, "atoms_near": "N 0.21 -1.27 2.28; W 0.58 2.49 0.62; N 1.70 -0.04 -2.20; N -0.08 -2.83 -0.01; W 1.43 -1.95 -1.49; W -1.42 -2.05 -1.50; W -0.33 0.62 2.84; W -0.19 -0.12 -2.92; W -1.63 1.78 -1.73; W -1.42 -2.21 1.42; W 1.61 1.89 -1.70; W 1.73 -2.19 1.12; Si -2.92 -0.84 0.15; W -2.40 1.64 0.93"}, "moving_most_across_the_top": "W, 3.8 Å from the guest", "at_the_end": {"neighbours": {"Si": {"count": 1, "shortest_Å": 2.91, "mean_Å": 2.91}, "W": {"count": 11, "shortest_Å": 2.65, "mean_Å": 2.92}}, "charge_e": 0.15, "volume_Å³": 15.9, "moment_μB": 0.0}, "jump_Å": 2.22, "neighbours_left_behind": 4, "other_atoms_that_moved_over_1_Å": ["Si 2.2", "W 2.1", "W 1.8", "W 1.1", "W 1.0"], "band": [[0.0, 0.0], [0.2, 0.6], [0.6, 1.68], [2.1, 2.2], [2.1, 2.49], [2.2, 1.28], [2.2, -0.14]], "other_bands'_tops_eV": ["4.03 (to no well)", "4.56 (unfinished)"], "moved_with_spin": false, "rise_in_the_cell's_pressure_from_start_to_top_GPa": 0.13}, "notes_on_the_results": {"doubts": ["The motion across the top is chiefly that of other atoms, so the barrier of the hopping atom's own step may differ."]}}], "run_times": ["a search for paths on the learned potential PET-MAD-S 1.6 (111 atoms): 4,377 s on 16 vCPUs (Intel Xeon).", "r²SCAN relaxations and elastic bands in our DFT code, for a guest in a void, 22 runs (111 atoms): 34 to 143 s each on one H100.", "searches for saddles and their ends with a learned potential, and not DFT, 12 runs (111 atoms): 8 to 59 s each on one shared H100.", "searches for lower electronic states, and single points in r²SCAN, PBEsol and RPBE, in our DFT code, 7 runs (110 to 111 atoms): 31 to 126 s each on one H100.", "a search for paths on the learned potential PET-MAD-S 1.6, 5 runs (111 atoms): 1,712 to 3,062 s each on 4 vCPUs (AMD EPYC, AMD EPYC 9755, Intel Xeon).", "r²SCAN relaxation of an element's crystal in our DFT code (1 atoms): 19 s on 8 vCPUs (AMD EPYC).", "PBEsol relaxation of an element's crystal in our DFT code (1 atoms): 16 s on 8 vCPUs (AMD EPYC).", "RPBE relaxation of an element's crystal in our DFT code (1 atoms): 20 s on 8 vCPUs (AMD EPYC).", "searches for lower electronic states, and single points in r²SCAN, PBEsol and RPBE, in our DFT code, 3 runs (110 atoms): 29 to 40 s each on one H200."]}